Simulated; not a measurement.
{"formula": "LiSr2TaN3F", "space_group": "Pbca", "property": "electric field gradients and quadrupole couplings", "method": {"name": "r²SCAN", "program": "dft", "known_error": "In our tests on 74 crystals, 83 quadrupole couplings of various elements lay typically 10% from the measured ones, and within 25% four times in five, though small ones can be far off."}, "notes": ["The gradients are for atoms at rest. Vzz is the tensor's principal value of largest size. A coupling is the size of eQVzz/h, for the isotope's tabulated quadrupole moment Q (Stone, IAEA, INDC(NDS)-0833, 2021). A site's number counts its element's sites in the structure's order.", "Spin–orbit coupling is left out, which can move the gradients at and beside Ta. In our tests it moved some heavy elements' by next to nothing, and Bi's in Bi₂Se₃ by over half.", "The remaining notes are on the crystal's structure and ground state.", "The gap in r²SCAN is typically 20 to 30% too narrow, by our tests."], "caution": "Some of these results are doubtful; see the notes after them.", "structure": {"cell": {"a": 5.626, "b": 15.869, "c": 10.747}, "sites": [["Li", "8c", 0.2064, 0.0219, 0.1657], ["Sr", "8c", 0.2047, 0.0854, 0.4497], ["Sr", "8c", 0.2184, 0.2149, 0.1311], ["Ta", "8c", 0.1642, 0.1339, 0.8447], ["N", "8c", 0.1778, 0.611, 0.6805], ["N", "8c", 0.1906, 0.249, 0.3818], ["N", "8c", 0.2488, 0.5754, 0.994], ["F", "8c", 0.0431, 0.5825, 0.2552]], "relaxed_in": "r²SCAN", "starting_structure": "a calculated one from the Materials Project"}, "values": {"sites": {"Li": {"Vzz_1e21_V_per_m2": -0.21, "asymmetry": 0.5, "isotope": "7Li", "quadrupole_coupling_size_MHz": 0.204, "highest_NQR_line_MHz": 0.106}, "Sr1": {"Vzz_1e21_V_per_m2": -4.58, "asymmetry": 0.42, "isotope": "87Sr", "quadrupole_coupling_size_MHz": 33.8, "highest_NQR_line_MHz": 5.55}, "Sr2": {"Vzz_1e21_V_per_m2": -7.64, "asymmetry": 0.19, "isotope": "87Sr", "quadrupole_coupling_size_MHz": 56.3, "highest_NQR_line_MHz": 9.36}, "Ta": {"Vzz_1e21_V_per_m2": -22.4, "asymmetry": 0.41, "isotope": "181Ta", "quadrupole_coupling_size_MHz": 1719, "highest_NQR_line_MHz": 362}, "N1": {"Vzz_1e21_V_per_m2": 1.41, "asymmetry": 0.94, "Vzz_axis": "at 87° to its shortest bond (to Ta)", "isotope": "14N", "quadrupole_coupling_size_MHz": 0.697, "highest_NQR_line_MHz": 0.686}, "N2": {"Vzz_1e21_V_per_m2": -2.59, "asymmetry": 0.86, "Vzz_axis": "towards a neighbouring Ta", "isotope": "14N", "quadrupole_coupling_size_MHz": 1.28, "highest_NQR_line_MHz": 1.23}, "N3": {"Vzz_1e21_V_per_m2": -2.61, "asymmetry": 0.76, "Vzz_axis": "towards a neighbouring Ta", "isotope": "14N", "quadrupole_coupling_size_MHz": 1.29, "highest_NQR_line_MHz": 1.21}, "F": {"Vzz_1e21_V_per_m2": -0.62, "asymmetry": 0.52}}}, "ground_state": {"method": "r²SCAN", "program": "dft", "energy_above_hull_meV_per_atom": 0, "magnetic_order": "none"}, "notes_on_the_results": {"notes": ["By Löwdin's projections, N1's p orbital along the axis of Vzz holds 1.44 electrons, and the two across it 1.44 each on average; N2's p orbital along the axis of Vzz holds 1.41 electrons, and the two across it 1.38 each on average; N3's p orbital along the axis of Vzz holds 1.46 electrons, and the two across it 1.41 each on average. These counts move charge from anions to cations, so they compare only between sites with like neighbours, and to about 0.03 electron. In our tests an imbalance of under 0.2 electron followed the gradient poorly.", "Where the asymmetry is near 1, Vzz's sign and axis say little."]}, "run_times": {"this_property": ["r²SCAN single point with electric field gradients (64 atoms, 48 k-points): 34 s on 16 vCPUs (AMD EPYC).", "r²SCAN single point (64 atoms, 48 k-points): 58 s on 16 vCPUs (AMD EPYC).", "Together these used 25 vCPU-minutes."]}}